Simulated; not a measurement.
{"formula": "Ba4Bi2O", "space_group": "I4/mmm", "property": "phonon spectrum", "method": {"name": "harmonic phonons by finite displacements in r²SCAN+rVV10", "program": "Our DFT code for the forces and phonopy 4.13 for the interpolation, with our own scripts for the force constants and sums", "known_error": "In our tests of r²SCAN, 11 of 136 crystals with a measured structure had an imaginary mode, and in 7 crystals whose lowest mode was at 20i to 73i cm⁻¹, VASP's lay within 9 cm⁻¹ of it."}, "notes": ["The force constants are from frozen waves at 4 distinct wavevectors, on a superlattice that is at least 10 Å across.", "The LO–TO splitting is from Born charges and ε∞ found by perturbation theory in our DFT code with r²SCAN.", "The optical frequencies at Γ are without the shift of the longitudinal modes.", "The zone's boundary is listed only where a wave doubles the cell.", "The dispersion's lines are in the reciprocal axes of the conventional cell, and run from Γ up to the wave that doubles the primitive cell. A point with * is interpolated, which is least sure for the lowest branches, and can make a real mode imaginary. At ζ = 0 the longitudinal modes have their shift for that direction.", "A negative frequency is an imaginary one.", "Wavevectors q are in the reciprocal axes of the conventional cell.", "The vibrations are calculated without spin–orbit coupling, which can shift them with such heavy atoms.", "The remaining notes are on the crystal's structure and ground state.", "The ground state's two gaps alone don't show whether spin–orbit coupling has inverted the bands.", "Without spin–orbit coupling, the gap in r²SCAN+rVV10 of a compound of Pb, Bi or Po can be far wider than the real one, as it is in PbTe and Bi₂Te₃.", "With spin–orbit coupling a gap in r²SCAN+rVV10 is usually too narrow, unless the bands are inverted, so it needn't be nearer the real one than the gap without."], "caution": "Some of these results are doubtful; see the notes after them.", "structure": {"cell": {"a": 5.285, "c": 18.475}, "sites": [["Ba", "4c", 0, 0.5, 0], ["Ba", "4e", 0, 0, 0.1693], ["Bi", "4e", 0, 0, 0.3615], ["O", "2a", 0, 0, 0]], "relaxed_in": "r²SCAN+rVV10", "starting_structure": "a calculated one from the Open Quantum Materials Database"}, "values": {"has_imaginary_modes": true, "most_imaginary_frequency_cm-1": -79, "most_imaginary_at": "Γ", "highest_frequency_cm-1": 347, "optical_frequencies_at_gamma_cm-1": [-79, 47, 47, 55, 55, 57, 66, 66, 73, 73, 77, 86, 87, 107, 107, 147, 202, 202], "highest_longitudinal_frequency_at_gamma_cm-1": 244, "frequencies_at_zone_boundary_cm-1": {"q = (1/2, 0, 1/2)": [-66, 47, 49, 49, 50, 52, 59, 59, 65, 70, 77, 79, 82, 84, 94, 99, 100, 126, 131, 219, 347], "q = (0, 0, 1)": [-41, 22, 22, 40, 40, 53, 57, 57, 62, 62, 66, 66, 68, 68, 80, 108, 108, 109, 165, 202, 202], "q = (1/2, 1/2, 0)": [-19, 42, 44, 49, 52, 52, 54, 60, 60, 61, 68, 68, 76, 79, 87, 91, 119, 132, 160, 345, 345]}, "dispersion_cm-1": {"(ζ, 0, 0)": {"ζ = 0": [-79, 0, 0, 0, 47, 47, 55, 56, 57, 66, 73, 73, 77, 83, 86, 87, 107, 113, 147, 202, 244], "ζ = 1/4*": [-72, 28, 29, 48, 51, 52, 57, 58, 60, 69, 70, 72, 79, 84, 88, 99, 102, 121, 139, 210, 299], "ζ = 1/2*": [-66, 46, 49, 49, 53, 53, 58, 59, 66, 71, 71, 78, 84, 85, 94, 99, 100, 126, 131, 219, 347], "ζ = 3/4*": [-68, 36, 39, 40, 47, 57, 59, 62, 64, 64, 66, 71, 74, 79, 93, 101, 103, 120, 142, 211, 290], "ζ = 1": [-41, 22, 22, 40, 40, 53, 57, 57, 62, 62, 66, 66, 68, 68, 80, 108, 108, 109, 165, 202, 202]}, "(ζ, ζ, 0)": {"ζ = 0": [-79, 0, 0, 0, 47, 47, 55, 56, 57, 66, 73, 73, 77, 83, 86, 87, 107, 113, 147, 202, 244], "ζ = 1/8*": [-74, 20, 21, 36, 50, 54, 54, 56, 60, 67, 70, 73, 78, 82, 87, 95, 104, 119, 143, 226, 262], "ζ = 1/4*": [-59, 36, 36, 51, 54, 55, 58, 59, 62, 64, 68, 70, 83, 85, 88, 91, 107, 134, 136, 280, 300], "ζ = 3/8*": [-36, 42, 46, 50, 50, 54, 56, 59, 64, 67, 67, 72, 73, 81, 88, 89, 115, 131, 153, 327, 333], "ζ = 1/2": [-19, 42, 44, 49, 52, 52, 54, 60, 60, 61, 68, 68, 76, 79, 87, 91, 119, 132, 160, 345, 345]}, "(0, 0, ζ)": {"ζ = 0": [-6, 0, 0, 0, 47, 47, 55, 55, 57, 66, 66, 73, 73, 77, 86, 107, 107, 110, 166, 202, 202], "ζ = 1/4*": [-16, 8, 8, 15, 46, 46, 56, 56, 57, 66, 66, 72, 72, 77, 84, 107, 107, 110, 166, 202, 202], "ζ = 1/2*": [-29, 15, 15, 29, 44, 44, 57, 59, 59, 66, 66, 71, 71, 76, 80, 107, 107, 110, 165, 202, 202], "ζ = 3/4*": [-38, 20, 20, 41, 41, 42, 57, 61, 61, 66, 66, 67, 69, 69, 80, 107, 107, 109, 165, 202, 202], "ζ = 1": [-41, 22, 22, 40, 40, 53, 57, 57, 62, 62, 66, 66, 68, 68, 80, 108, 108, 109, 165, 202, 202]}}, "density_of_states": {"bin_width_cm-1": 20, "percent_of_modes": [0, 4, 27, 25, 15, 6, 6, 2, 0, 0, 1, 1, 1, 1, 1, 1, 2, 1], "percent_imaginary": 4.8}, "mean_frequency_cm-1": null, "zero_point_energy_meV_per_atom": null, "vibrational_entropy_J_per_K_mol_atoms": null, "isochoric_heat_capacity_J_per_K_mol_atoms": null}, "ground_state": {"method": "r²SCAN+rVV10", "program": "our DFT code", "energy_above_hull_meV_per_atom": 0, "magnetic_order": "none"}, "notes_on_the_results": {"notes": ["There are imaginary modes at 4 of the 4 wavevectors that were calculated. The lowest calculated mode is 79i cm⁻¹ at Γ. It has 60% of its kinetic energy on O and 39% on Ba, and moves the atoms mostly along c. O moves furthest. So the crystal would distort at 0 K, unless zero-point motion prevents it. Heat can make such a structure stable, which harmonic phonons can't show.", "The sums over the modes don't count as values, since they need every mode to be real. With every imaginary mode, which is 4.8% of all, taken as a real one of the same size, the sums over the zone give a mean frequency of 94 cm⁻¹, a zero-point energy of 17.4 meV per atom, and at 298 K an entropy of 49.6 and a heat capacity of 24.3 J/(K·mol of atoms). The lowest gap in the spectrum runs from 166 to 202 cm⁻¹."]}, "run_times": {"this_property": ["Our DFT code, r²SCAN+rVV10 single point (7 atoms, 256 k-points): 20 s on 4 vCPUs (AMD EPYC).", "Our DFT code, r²SCAN+rVV10 single point, 24 runs: from 17 s (7 atoms, 256 k-points) to 42 s (14 atoms, 128 k-points) on 16 vCPUs, summing to 12 min.", "Our DFT code, r²SCAN DFPT permittivity and Born charges with their ground state (7 atoms, 100 k-points, 600-point k-mesh for the density and further k-points of its own for the field's response): 50 s on 16 vCPUs (AMD EPYC).", "phonopy, phonon spectrum and thermal properties from given force constants (7 atoms): 2 s on 4 vCPUs (Intel Xeon).", "phonopy, phonon density of states from given force constants (7 atoms): 2 s on 4 vCPUs (Intel Xeon).", "phonopy, phonon dispersion from given force constants (7 atoms): 2 s on 4 vCPUs (Intel Xeon).", "Together these used 3.6 vCPU-hours."]}}